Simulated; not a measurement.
{"material": "amorphous Si₇₉Mg₁₅Al₆ oxide", "family": "silicate glasses and oxynitrides", "design": {"base": "Si", "second": "Al", "second_percent": 6, "third": "Mg", "third_percent": 15, "fourth": null, "fourth_percent": 0, "nitrogen": 0}, "nominal_atomic_percent": {"Al": 2.13, "Mg": 5.32, "O": 64.54, "Si": 28.01}, "method": "The learned potential PET-MAD-S 1.6 cooled 6 melts of about 100 atoms (starting temperature 4100 to 4400 K) at 89 to 97 K/ps, with its pressure corrected to DFT's, to 45% of their starting temperature, and then to 300 K in a few ps. r²SCAN+rVV10 then relaxed each glass's atoms and volume at 0 K. Springs kept the hot anions from pairing. So fast a quench leaves more disorder than a real glass has, and the composition may really crystallise or unmix. VASP then calculated the cells in r²SCAN+rVV10 at one k-point, without spin. A cell counts as relaxed if no force is over 0.15 eV/Å. A learned potential proposes how the ions follow a strain or a field, and directions in which it slides are pinned. That can leave one cell's modulus a fifth too high. The moduli are Voigt's averages, an upper bound. Neighbours are counted within 1.32 times the cation's usual distance to its three nearest anions, and their means are over the cations. The mean bond length averages each kind of bond's median. The formation energy is from the elements' crystals and molecules, whose runs had their own cutoff and k-meshes, with no correction. The electrons' responses are plain r²SCAN's. The spectrum is of independent electrons on a finer mesh, with the empty bands raised by HSE06's shift. Tauc's line is fitted where α is 30,000 to 200,000 per cm, and no gap is given where it ends well below the cells' lowest transitions. The index is at 633 nm, from ε∞ in a finite field, with that spectrum's dispersion.", "check_against_measurements": {"summary": "Against measurements on dense films and bulk glasses of oxides and oxynitrides, this method's mean error, and its root-mean-square error in a change, were: density 1% low and 5% (45 cases); Young's modulus 18% low and 21% (29 cases); index 1% high and 3% (34 cases); dielectric constant κ 3% low and 37% (76 cases); Tauc gap 13% low and 23% (31 cases, and 1 with no value). Over amorphous materials of all sorts, they were 1% high and 2% for 50 bond lengths, and 1% high and 13% for 53 coordination numbers. No formation energy or thermal conductivity was compared.", "properties": {"density": {"bar": "met", "least_change_taken_as_resolved": "12%"}, "Young's modulus": {"bar": "missed, with an error in a change of 21% (23% among films), against a bar of 11% and 64% for predicting no change", "least_change_taken_as_resolved": "26%"}, "refractive index": {"bar": "missed, with an error in a change of 4.1% among films, against a bar of 3.5% and 19% for predicting no change", "least_change_taken_as_resolved": "7%"}, "dielectric constant κ": {"bar": "missed, with an error in a change of 37% (45% among films), against a bar of 15% and 90% for predicting no change", "least_change_taken_as_resolved": "57%"}, "Tauc gap": {"bar": "missed, with an error in a change of 23%, against a bar of 9% and 39% for predicting no change", "least_change_taken_as_resolved": "26%"}, "mean bond length": {"bar": "missed, with an error in a change of 2.7% among films, against a bar of 2% and 22% for predicting no change", "least_change_taken_as_resolved": "4%"}, "mean coordination number": {"bar": "missed, with an error in a change of 13% (15% among films), against a bar of 10% and 69% for predicting no change", "least_change_taken_as_resolved": "17%"}}}, "density_g_per_cm3": {"mean": 2.408, "standard_error": 0.04, "cells": 6}, "youngs_modulus_gpa": {"mean": 74.106, "standard_error": 3.543, "cells": 6}, "refractive_index": {"mean": 1.505, "standard_error": 0.012, "cells": 4}, "static_dielectric_constant": {"mean": 4.869, "standard_error": 0.105, "cells": 4}, "tauc_gap_ev": {"mean": 6.734, "standard_error": 0.085, "cells": 4}, "mean_coordination": {"mean": 4.094, "standard_error": 0.032, "cells": 6}, "mean_bond_length_angstrom": {"mean": 1.699, "standard_error": 0.004, "cells": 6}, "formation_energy_ev_per_atom": {"mean": -2.966, "standard_error": 0.005, "cells": 6}, "reuss_lower_bound_on_youngs_modulus_gpa": 66.178, "neighbours": {"Al": {"O": {"number": 4.167, "median_distance_angstrom": 1.748}}, "Mg": {"O": {"number": 4.438, "median_distance_angstrom": 2.053}}, "O": {"Al": {"number": 0.13, "median_distance_angstrom": 1.748}, "Mg": {"number": 0.368, "median_distance_angstrom": 2.053}, "Si": {"number": 1.751, "median_distance_angstrom": 1.62}}, "Si": {"O": {"number": 4.024, "median_distance_angstrom": 1.62}}}, "spectrum": {"note": "Near and below the gap it includes the defect states that so fast a quench leaves.", "photon_energy_ev": [5.7, 6.2, 6.7, 7.2, 7.7, 8.2, 8.7, 9.2, 9.7], "epsilon_2": [0.001, 0.009, 0.034, 0.076, 0.138, 0.242, 0.43, 0.601, 0.787]}, "notes_on_the_results": {"remarks": ["HSE06's highest filled and lowest empty levels at Γ, which may be a defect's, lie 6.01, 5.94, 5.89, 5.34 eV apart in the cells. It puts the six levels on each side of the gap 1.13 eV further apart, on average, than r²SCAN does.", "Tauc's line is fitted to the cells' mean r²SCAN spectrum of independent electrons, raised by that much, where α is 30,000 to 200,000 cm⁻¹. α first reaches 10,000 cm⁻¹ at 6.90 eV and 100,000 cm⁻¹ at 8.65 eV.", "The cells' own indices are 1.530, 1.516, 1.477, 1.499, and those cells' mean density is 2.389 g/cm³."]}, "run_times": ["melt and quench on the learned potential PET-MAD-S 1.6 (with VASP's single points, to correct its pressure), 6 runs (99 to 101 atoms): 2,895 to 7,710 s each on 4 vCPUs (AMD EPYC, Intel Xeon).", "r²SCAN+rVV10 relaxation in VASP, 6 runs (99 to 101 atoms): 273 to 766 s each on 16 vCPUs (AMD EPYC).", "r²SCAN response to a field in VASP, 4 runs (99 to 101 atoms): 953 to 3,322 s each on 16 vCPUs (AMD EPYC).", "r²SCAN+rVV10 force constants in VASP, 4 runs (99 to 101 atoms): 433 to 880 s each on 16 vCPUs (AMD EPYC).", "r²SCAN+rVV10 elastic constants in VASP, 6 runs (99 to 101 atoms): 689 to 1,094 s each on 16 vCPUs (AMD EPYC, Intel Xeon).", "HSE06 levels in VASP, 4 runs (99 to 101 atoms): 106 to 375 s each on 16 vCPUs (AMD EPYC, Intel Xeon).", "r²SCAN optical spectrum in VASP, 4 runs (99 to 101 atoms): 388 to 688 s each on 16 vCPUs (AMD EPYC, Intel Xeon).", "r²SCAN response to a field in VASP (again, by damped steps, as the Born charges had missed their sum rule) (99 atoms): 1,387 s on 16 vCPUs (AMD EPYC)."]}